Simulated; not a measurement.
{"material": "amorphous Si₉₀Mg₁₀ oxide", "nominal_atomic_percent": {"Mg": 3.45, "O": 65.52, "Si": 31.03}, "how_its_cells_were_made": "The learned potential PET-MAD-S 1.6 cooled 6 melts of about 100 atoms (starting temperature 4200 to 4500 K) at 92 to 99 K/ps, with its pressure corrected to DFT's, to 45% of their starting temperature, and then to 300 K in a few ps. VASP, in r²SCAN+rVV10 without spin, then relaxed each glass's atoms and volume at 0 K. Springs kept the hot anions from pairing. So fast a quench leaves more disorder than a real glass has, and the composition may really crystallise or unmix.", "cells": 6, "density": {"method": "The volume that VASP's r²SCAN+rVV10 gave after the learned potential's quench.", "known_error": "It was 4% from the measured density (root mean square) in 45 oxide glasses and dense films.", "g_per_cm3": 2.35}, "thermal_conductivity": {"method": "Calculated by the harmonic theory of Allen and Feldman, in r²SCAN+rVV10 without spin, by our plane-wave PAW DFT code. That relaxed each cell's atoms again at its volume, to 0.003 eV/Å, and found its force constants by perturbation theory, at 500 eV and Γ. They were interpolated to 4×4×4 wavevectors, with the long-ranged forces of the Born charges. A mode's diffusivity sums its couplings to the others by the heat flux, and we gave that sum's delta function a Gaussian's standard deviation of 1.5 meV, which is four spacings of the lower half of the modes. The modes have Bose–Einstein statistics, and the structure is frozen at every temperature. Anharmonicity, the long free paths of sound waves, any electrons' heat and a film's interfaces are left out.", "known_error": "It usually reads low, and it failed its check on films. For about 55 bulk oxide glasses at room temperature, it gave a median 0.8 of the measured value, and 0.65 to 1.1 for eight in ten. About a quarter of those were measured as diffusivities, which we multiplied by our own heat capacities. For 19 oxide and nitride films the median was 0.8 too, but that range was 0.5 to 1.6, and it predicted the changes between one laboratory's films no better than assuming none. In–Zn and In–Ga–Zn oxides read 0.45 to 0.75, and no oxide of Hf or Zr could be checked. Other temperatures are nearly unchecked, and the cold values can be much lower still, as Si₃N₄'s was at 100 K.", "numerical_tests": "In tests on three to fourteen oxide cells each, other k-points, a higher cutoff or HSE06 moved the value at 300 K by under 2%. Twice the atoms moved Al₂O₃'s by 2%, and SiO₂'s by −1 ± 8%. VASP's force constants, with our own sum, agreed within 3% in two cells.", "cautions": ["Some of these results are doubtful; see the notes after them."], "at_300_k_w_per_m_k": 0.985, "its_standard_error_over_the_cells": 0.01, "by_cell_at_300_k_w_per_m_k": {"1": 1.01, "2": 0.979, "3": 1.03, "4": 0.951, "5": 0.951, "6": 0.989}, "thermal_diffusivity_at_300_k_mm2_per_s": 0.561, "by_temperature_w_per_m_k": {"100 K": 0.48, "150 K": 0.675, "200 K": 0.812, "250 K": 0.911, "300 K": 0.985, "400 K": 1.09, "500 K": 1.15, "600 K": 1.19}, "notes_on_the_results": {"cautions": ["In cell 2, some interpolated modes away from Γ are imaginary, and are left out."]}}, "minimum_thermal_conductivity": {"method": "Cahill and Pohl's formula, for comparison, with the speeds of sound from Voigt's averages of VASP's r²SCAN+rVV10 elastic constants. For those a learned potential proposed how the ions follow a strain.", "known_error": "For about 75 oxides and nitrides, the value at 300 K was a median 1.0 times the measured one, and 0.7 to 1.6 for eight in ten. Such cells' Young's moduli average about a fifth under the measured ones, so the speeds are probably a tenth low.", "longitudinal_and_transverse_speeds_km_per_s": [6.04, 3.64], "at_300_k_w_per_m_k": 1.1, "at_high_temperature_w_per_m_k": 1.3}, "thermodynamics": {"method": "Our harmonic sums over the same r²SCAN+rVV10 modes of our DFT code, at constant volume.", "known_error": "They weren't checked against measurements. They leave out anharmonicity, expansion, the glass transition and the configurational entropy.", "heat_capacity_j_per_g_k": {"100 K": 0.265, "150 K": 0.419, "200 K": 0.548, "250 K": 0.656, "300 K": 0.747, "400 K": 0.885, "500 K": 0.979, "600 K": 1.04}, "vibrational_entropy_at_300_k_j_per_k_and_mole_of_atoms": 14.2, "zero_point_energy_mev_per_atom": 103.0}, "vibrations": {"method": "Our sums over the same harmonic r²SCAN+rVV10 modes and Allen–Feldman diffusivities of our DFT code, with the cells pooled. A participation ratio is 1 where all atoms share a mode's energy equally.", "known_error": "They weren't checked against measurements. In four cells of various glasses, VASP's wavenumbers agreed within about 5 cm⁻¹ (root mean square). So small a cell describes the lowest band poorly, and overstates a localised mode's participation ratio.", "columns": ["per cent of the modes", "their mean diffusivity in mm²/s", "per cent of the conductivity at 300 K", "their mean participation ratio at Γ", "per cent of the infrared intensity at Γ, by the Born charges of every cell"], "by_wavenumber_per_cm": {"0 to 100": [5.8, 0.968, 16.4, 0.47, 0.1], "100 to 200": [12.0, 0.818, 27.8, 0.49, 0.6], "200 to 300": [11.9, 0.66, 20.9, 0.47, 1.3], "300 to 400": [13.1, 0.494, 15.4, 0.49, 3.9], "400 to 500": [12.6, 0.339, 8.8, 0.47, 12.1], "500 to 600": [6.0, 0.312, 3.2, 0.38, 3.4], "600 to 700": [4.8, 0.409, 2.7, 0.39, 2.7], "700 to 800": [6.2, 0.319, 2.2, 0.3, 3.8], "800 to 900": [6.4, 0.163, 1.0, 0.21, 6.8], "900 to 1000": [2.3, 0.061, 0.1, 0.07, 9.7], "1000 to 1100": [9.1, 0.154, 0.7, 0.19, 39.3], "1100 to 1200": [7.4, 0.263, 0.7, 0.23, 13.4], "1200 to 1300": [2.4, 0.242, 0.2, 0.11, 2.9]}}, "dielectric_response": {"method": "Perturbation theory in r²SCAN+rVV10 by our DFT code, on a shifted 2×2×2 mesh, with the ions' part from the harmonic modes at Γ. One soft mode can dominate that part in a cell, so these are medians over every cell.", "known_error": "These weren't themselves checked against measurements. In 356 oxide cells both constants were a median 2% above those of a method in VASP, whose static constant erred by about 25% against measured oxides. That one was 1.6 to 1.8 times too high for five of nine films with much La or Zr, and only 0.4 to 0.6 of the four highest measured constants, those of Nb₂O₅, SrTa₂O₆, LaLuO₃ and a bismuth borate.", "electronic_dielectric_constant": 2.23, "static_dielectric_constant": 4.47, "mean_born_charges_e": {"Mg": 1.97, "O": -1.63, "Si": 3.22}}, "run_times": ["r²SCAN+rVV10 relaxation, perturbation theory with a field and Allen–Feldman sums in our DFT code, 6 runs (99 to 101 atoms): 305 to 546 s each on 16 vCPUs (AMD EPYC)."]}